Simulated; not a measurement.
{"formula": "Fr3CoO3", "space_group": "P2_1/m", "property": "magnetic ground state among collinear orders", "method": {"name": "r²SCAN+U+rVV10 (U = 2.3 eV on Co)", "program": "dft", "known_error": "On oxides and halides with a U in our tests, it told rightly whether a magnet has a net moment or is an antiferromagnet in 158 of 184, missed measured ordered moments by 0.3 μB on average, and gave an order to 10 of 11 that really have none."}, "notes": ["The moments are spins alone, and a site's is that within a sphere whose radius is about 0.4 of its atom's shortest bond.", "A label such as O1 counts that element's sites, in the structure's order.", "The values with spin–orbit coupling rest on a further run, with no atom moved and the spins started along c. All the others leave it out.", "Nearly all the compounds of Fr from which the hull is built are copies of like elements' compounds, so a missing competing phase is likelier than usual.", "In our tests on oxides, the gap in r²SCAN with a U missed measured ones by 0.5 eV on average, and was about as often too wide as too narrow."], "caution": "Some of these results are doubtful; see the notes after them.", "values": {"magnetic_order": "antiferromagnetic", "kind_of_order_is_decided_in_this_method": true, "net_moment_μB_per_formula_unit": 0.0, "site_moments_μB": {"Co": [2.65, -2.65], "O1": [0.34, -0.34], "O2": [0.29, -0.29], "O3": [0.32, -0.32]}, "with_spin_orbit": {"sizes_of_spin_moments_μB": {"Co": 2.65, "O": 0.32}}, "without_it_on_the_same_k_points": {"sizes_of_spin_moments_μB": {"Co": 2.65, "O": 0.32}}, "list_of_orders": [{"order": "the ground state's order (spins opposed in half of the Co–Co pairs at 5.75 Å, half at 5.96 Å and half at 6.04 Å)", "energy_meV_per_magnetic_atom": -1.1}, {"order": "spins opposed in all of the Co–Co pairs at 5.75 Å, all at 5.96 Å and none at 6.04 Å", "energy_meV_per_magnetic_atom": -0.7}, {"order": "spins opposed in none of the Co–Co pairs at 5.75 Å, all at 5.96 Å and all at 6.04 Å", "energy_meV_per_magnetic_atom": -0.4}, {"order": "parallel spins", "energy_meV_per_magnetic_atom": 0}]}, "structure": {"cell": {"a": 7.694, "b": 6.157, "c": 7.912, "beta": 101.52}, "sites": [["Fr", "2e", 0.0967, 0.25, 0.3051], ["Fr", "2e", 0.6244, 0.25, 0.4099], ["Fr", "2e", 0.6776, 0.25, 0.9192], ["Co", "2e", 0.2008, 0.25, 0.7792], ["O", "2e", 0.2932, 0.25, 1.002], ["O", "2e", 0.3573, 0.25, 0.6383], ["O", "2e", 0.9729, 0.25, 0.6828]], "relaxed_in": "r²SCAN+U+rVV10 (U = 2.3 eV on Co)", "starting_structure": "a guess, made by putting other elements into another crystal's structure, with its cell estimated from like compounds, by learned potentials and a fit to DFT's volumes"}, "ground_state": {"method": "r²SCAN+U+rVV10", "program": "dft", "energy_above_hull_meV_per_atom": 0}, "notes_on_the_results": {"notes": ["By their coarse meshes of k-points, the list's energies can be several meV off.", "Spins are opposed in half of the Co–Co pairs at 5.75 Å and in half at 5.96 Å. The spins form alternating (110) layers, 4.8 Å apart.", "This is the lowest state found from ten collinear starts. The list's distances and energies, per Co, are from rougher runs with fewer k-points, on the structure relaxed from parallel spins. With the full k-points, and relaxed only where that promised a gain, this state lies 1.1 meV per Co below parallel spins. Relaxing this order promised next to no gain, so its structure is the one to which the parallel start relaxed. The list leaves out further states, from +0.1 up.", "The electrons with a U may settle in several states, and this is the lowest that a search found in this cell."]}}